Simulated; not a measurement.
{"formula": "CaGa4O7", "space_group": "Pmn2_1", "property": "elastic stiffness", "method": {"name": "r²SCAN, from the stresses under strains of about 1% with the atoms relaxed, at 0 K", "program": "dft", "known_error": "In our tests of r²SCAN on semiconductors and insulators without moments, the bulk modulus was typically 6% from the measured one (167 crystals), and the shear modulus 4%, mostly too high (57)."}, "notes": ["The constants are the independent ones, in Voigt's notation, with x along a and y in the plane of a and b.", "The first three moduli are a polycrystal's, as Hill's means of Reuss's and Voigt's bounds, and they give the sound speeds and the Debye temperature. The hydrostatic bulk modulus is a single crystal's, in the limit of zero pressure. The minimum conductivity is Cahill's estimate of what vibrations alone would carry in the same solid fully disordered, at high temperature, and isn't the crystal's.", "An elastically stable crystal can still have unstable vibrations.", "The remaining notes are on the crystal's structure and ground state.", "The gap in r²SCAN is typically 20 to 30% too narrow, by our tests."], "caution": "Some of these results are doubtful; see the notes after them.", "structure": {"cell": {"a": 13.138, "b": 5.233, "c": 4.945}, "sites": [["Ca", "2a", 0, 0.057, 0], ["Ga", "4b", 0.1176, 0.6608, 0.462], ["Ga", "4b", 0.2483, 0.1752, 0.4467], ["O", "2a", 0, 0.802, 0.3426], ["O", "4b", 0.124, 0.7597, 0.8193], ["O", "4b", 0.129, 0.3279, 0.3617], ["O", "4b", 0.23, 0.8387, 0.3195]], "relaxed_in": "r²SCAN", "starting_structure": "a calculated one from the Alexandria database"}, "values": {"bulk_modulus_GPa": 20.3, "shear_modulus_GPa": 15.4, "young_modulus_GPa": 36.9, "poisson_ratio": 0.2, "elastically_stable": true, "elastic_constants_GPa": {"C11": 82.4, "C12": 1.4, "C13": 7.4, "C22": 41.1, "C23": -7.7, "C33": 70.4, "C44": 7.8, "C55": 10.9, "C66": 9.0}, "density_g_per_cm3": 4.21, "hydrostatic_bulk_modulus_GPa": 18.7, "bulk_modulus_bounds_GPa": [18.7, 21.8], "shear_modulus_bounds_GPa": [12.5, 18.4], "universal_anisotropy_index": 2.5, "bulk_over_shear_modulus": 1.31, "young_moduli_along_x_y_z_GPa": [81.5, 40.2, 68.2], "linear_compressibilities_along_x_y_z_per_TPa": [10.2, 27.0, 16.1], "longitudinal_sound_speed_km_per_s": 3.11, "transverse_sound_speed_km_per_s": 1.91, "mean_sound_speed_km_per_s": 2.11, "debye_temperature_K": 260, "minimum_lattice_thermal_conductivity_W_per_m_K": 0.66}, "ground_state": {"method": "r²SCAN", "program": "dft", "energy_above_hull_meV_per_atom": 109, "magnetic_order": "none"}, "notes_on_the_results": {"notes": ["The crystal is so anisotropic that its polycrystal's shear modulus, and what follows from that, is only a rough guide.", "The remaining notes are on the crystal's structure and ground state.", "The crystal lies 109 meV per atom above another structure of this formula, a measured one (COD 2002230) in space group C2/c."]}, "run_times": {"this_property": ["r²SCAN relaxation in a fixed cell for the elastic constants, 7 runs (24 atoms, 60 k-points): from 13 s (2 steps) to 39 s (5 steps) on 16 vCPUs, summing to 3.7 min."]}}